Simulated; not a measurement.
{"material": "amorphous AlGaO₃ on GaAs", "family": "amorphous insulators on silicon, germanium and other cubic channels", "design": {"channel": "GaAs", "host": "Al", "guest": "Ga", "share": 0.5, "nitrogen": 0}, "what": "one cell of amorphous AlGaO₃", "formula": "Al25Ga25O75", "method": "Quenched from the melt with the learned potential PET-MAD, which also gave the vibrations, and relaxed with its cell in r²SCAN (our DFT code). The gap with vibrations is from one snapshot, so its difference from the gap at rest is noisy. A gap is at Γ. It passes over one filled level for every 20 anions, and up to as many empty ones that are spread over fewer than ten atoms. The optical permittivity is from r²SCAN in VASP.", "check_against_measurements": {"summary": "This method failed its check, against internal photoemission from one group on 12 channels and photoemission from seven groups on silicon. Between channels, a change in the insulator's conduction edge over the channel's valence edge was 0.68 eV off (root mean square), where 0.5 was allowed and predicting no change gives 0.70. A change of insulator was 0.69 eV off for electrons, against 0.64, and 0.87 for holes, against 0.92. Without silica, both were about twice as far off as predicting no change. Against internal photoemission, the conduction edges of insulators other than silica lay 0.5 eV too low on silicon, on average, and 0.5 eV too high on germanium. Barriers for holes were 0.7 eV too high on average, and Al₂O₃'s and HfO₂'s on silicon 0.9 to 2.3 eV too high. Nine of the alloy channels weren't compared, SiGe among them. The channel's gap, which the barrier for electrons subtracts, is unchecked, as are the density, the permittivity and the bonds.", "properties": {}}, "caveats": ["By our own rule, a cell is partly crystallised if its cations' strongest Bragg peak is over half a perfect crystal's. Glassy ones have 0.15 to 0.4 of it, and some lie between.", "The hybrid's gaps of these glasses can miss those of real films by about 2 eV either way. Silica's is 9.9 eV against a measured 8.9 (Afanas'ev and Stesmans, 2000)."], "quench_ps": 14.4, "partly_crystallised": false, "density_g_cm3": 3.824, "optical_permittivity_zz": 2.916, "gap_ev": {"r2scan": 3.072, "hse06": 4.226, "dielectric_dependent_pbe0": 5.918, "dielectric_dependent_pbe0_with_vibrations": 5.699}, "cations": {"Al": {"anions_around": 4.24, "median_bond_angstrom": 1.793}, "Ga": {"anions_around": 4.36, "median_bond_angstrom": 1.887}}, "largest_force_left_ev_angstrom": 0.016, "structure_from_learned_potential": {"lattice_angstrom": [[11.623, 0.0, 0.0], [0.0, 11.623, 0.0], [0.0, 0.0, 11.623]], "sites_fractional": [["Al", 0.4191, 0.3883, 0.287], ["O", 0.703, 0.206, 0.7024], ["O", 0.9723, 0.8783, 0.7111], ["O", 0.2323, 0.2376, 0.6532], ["Ga", 0.385, 0.218, 0.6225], ["Al", 0.4034, 0.8645, 0.9345], ["O", 0.1215, 0.0334, 0.5245], ["Ga", 0.5694, 0.503, 0.9272], ["Ga", 0.284, 0.117, 0.0911], ["Ga", 0.9411, 0.3759, 0.5395], ["Ga", 0.158, 0.0948, 0.6728], ["O", 0.2701, 0.6147, 0.241], ["O", 0.5562, 0.9036, 0.9222], ["O", 0.5656, 0.3708, 0.2075], ["O", 0.4534, 0.3578, 0.6705], ["Al", 0.6473, 0.8418, 0.81], ["Ga", 0.5195, 0.0648, 0.9994], ["O", 0.8332, 0.5128, 0.8873], ["Al", 0.9374, 0.6833, 0.1194], ["Ga", 0.9445, 0.79, 0.8464], ["O", 0.2015, 0.249, 0.0442], ["Ga", 0.9002, 0.0181, 0.7066], ["O", 0.2115, 0.5469, 0.471], ["O", 0.9992, 0.2456, 0.184], ["O", 0.0833, 0.23, 0.4241], ["O", 0.6712, 0.9511, 0.7105], ["O", 0.0065, 0.1574, 0.9406], ["Ga", 0.0815, 0.1576, 0.2812], ["O", 0.046, 0.4659, 0.7924], ["O", 0.8941, 0.4527, 0.4078], ["Ga", 0.6504, 0.7191, 0.5682], ["O", 0.5624, 0.5988, 0.1651], ["O", 0.2388, 0.1254, 0.2559], ["Ga", 0.3243, 0.6241, 0.3925], ["O", 0.8244, 0.0486, 0.8366], ["O", 0.182, 0.795, 0.1375], ["O", 0.6556, 0.5586, 0.5676], ["O", 0.2681, 0.4945, 0.6959], ["O", 0.367, 0.7747, 0.3221], ["Al", 0.1677, 0.3957, 0.437], ["Ga", 0.0328, 0.9279, 0.4457], ["O", 0.9455, 0.8321, 0.1619], ["O", 0.9838, 0.3923, 0.0079], ["Ga", 0.5639, 0.617, 0.3225], ["Al", 0.6205, 0.9714, 0.2414], ["Al", 0.8824, 0.9653, 0.2121], ["Ga", 0.7591, 0.9513, 0.4701], ["Al", 0.6172, 0.0829, 0.7432], ["Al", 0.4657, 0.8421, 0.4096], ["Ga", 0.0565, 0.5224, 0.9449], ["O", 0.7617, 0.9663, 0.308], ["O", 0.3634, 0.6872, 0.5667], ["O", 0.3027, 0.3375, 0.4009], ["O", 0.0912, 0.3923, 0.5766], ["O", 0.0026, 0.1456, 0.6753], ["O", 0.0134, 0.5689, 0.1801], ["Al", 0.2362, 0.613, 0.6085], ["O", 0.7927, 0.6447, 0.1012], ["O", 0.6576, 0.0767, 0.5015], ["Al", 0.9968, 0.1416, 0.5191], ["Al", 0.4235, 0.7922, 0.6645], ["O", 0.6068, 0.8433, 0.1726], ["O", 0.7961, 0.2604, 0.9528], ["O", 0.4229, 0.457, 0.916], ["O", 0.673, 0.4392, 0.0224], ["Al", 0.8283, 0.4018, 0.0103], ["Al", 0.0517, 0.2601, 0.0432], ["O", 0.4506, 0.2285, 0.2978], ["Al", 0.6747, 0.4777, 0.1749], ["Al", 0.1596, 0.382, 0.7206], ["O", 0.7673, 0.8101, 0.5303], ["O", 0.3739, 0.9976, 0.0099], ["O", 0.252, 0.3433, 0.8457], ["O", 0.9876, 0.6719, 0.9656], ["Ga", 0.5612, 0.7323, 0.0793], ["O", 0.5882, 0.1469, 0.8805], ["Ga", 0.0788, 0.8857, 0.083], ["O", 0.1919, 0.5058, 0.0216], ["Al", 0.5275, 0.2275, 0.1716], ["Al", 0.3649, 0.42, 0.7819], ["O", 0.8514, 0.0457, 0.0936], ["Ga", 0.7261, 0.2122, 0.5459], ["Ga", 0.1786, 0.5049, 0.1836], ["O", 0.5225, 0.9738, 0.3616], ["O", 0.4914, 0.1053, 0.6609], ["Al", 0.9074, 0.5217, 0.7514], ["O", 0.024, 0.9027, 0.9331], ["Al", 0.0989, 0.0376, 0.917], ["Al", 0.3104, 0.7451, 0.1769], ["O", 0.7816, 0.7859, 0.87], ["Al", 0.5022, 0.0393, 0.5142], ["O", 0.596, 0.0905, 0.1457], ["Al", 0.0075, 0.7529, 0.6242], ["O", 0.8958, 0.0139, 0.529], ["O", 0.447, 0.5199, 0.3695], ["O", 0.1477, 0.0296, 0.0629], ["O", 0.8449, 0.4403, 0.6426], ["Ga", 0.6837, 0.2752, 0.8461], ["O", 0.1383, 0.7021, 0.6662], ["O", 0.5709, 0.7482, 0.7032], ["Ga", 0.297, 0.3755, 0.0091], ["O", 0.3769, 0.1274, 0.4882], ["O", 0.4036, 0.762, 0.0544], ["O", 0.6977, 0.5358, 0.3215], ["O", 0.6047, 0.6583, 0.9368], ["Ga", 0.9511, 0.4328, 0.2522], ["O", 0.874, 0.2351, 0.5025], ["O", 0.0114, 0.7836, 0.4769], ["O", 0.4499, 0.8975, 0.5513], ["Al", 0.3234, 0.1913, 0.3636], ["O", 0.6311, 0.4191, 0.7974], ["O", 0.1059, 0.4176, 0.2984], ["Al", 0.8608, 0.1161, 0.9638], ["O", 0.5691, 0.7337, 0.4261], ["O", 0.1956, 0.0374, 0.807], ["O", 0.9185, 0.6681, 0.7204], ["O", 0.3251, 0.4067, 0.1669], ["Ga", 0.744, 0.4766, 0.4569], ["O", 0.0018, 0.0123, 0.3082], ["Ga", 0.7687, 0.6478, 0.9479], ["Ga", 0.5996, 0.4247, 0.6405], ["O", 0.3675, 0.8231, 0.7976], ["O", 0.6544, 0.3481, 0.5095], ["O", 0.8187, 0.4108, 0.167], ["O", 0.4273, 0.2042, 0.0581]]}, "structure_after_r2scan": {"lattice_angstrom": [[11.958, 0.219, 0.12], [0.219, 11.665, -0.197], [0.12, -0.197, 11.272]], "sites_fractional": [["Al", 0.4135, 0.3902, 0.2901], ["O", 0.7056, 0.2005, 0.7047], ["O", 0.9626, 0.8722, 0.7072], ["O", 0.2217, 0.2386, 0.6531], ["Ga", 0.3755, 0.2205, 0.6349], ["Al", 0.4115, 0.8594, 0.9442], ["O", 0.111, 0.027, 0.519], ["Ga", 0.569, 0.5026, 0.931], ["Ga", 0.2788, 0.1138, 0.091], ["Ga", 0.9623, 0.352, 0.511], ["Ga", 0.1442, 0.0999, 0.6678], ["O", 0.2675, 0.624, 0.2449], ["O", 0.5548, 0.9111, 0.9171], ["O", 0.5607, 0.3641, 0.2069], ["O", 0.4459, 0.3629, 0.668], ["Al", 0.6541, 0.8504, 0.8069], ["Ga", 0.5155, 0.0628, 0.9962], ["O", 0.8348, 0.5091, 0.8773], ["Al", 0.9332, 0.6867, 0.1176], ["Ga", 0.9439, 0.7877, 0.8447], ["O", 0.1994, 0.2451, 0.0391], ["Ga", 0.8927, 0.0138, 0.7079], ["O", 0.214, 0.5744, 0.4772], ["O", 0.0044, 0.2582, 0.1879], ["O", 0.0604, 0.2259, 0.435], ["O", 0.6779, 0.9562, 0.705], ["O", 0.0057, 0.1523, 0.9428], ["Ga", 0.0768, 0.1592, 0.2842], ["O", 0.0481, 0.4607, 0.7907], ["O", 0.8996, 0.4401, 0.3956], ["Ga", 0.6528, 0.715, 0.568], ["O", 0.5743, 0.59, 0.1747], ["O", 0.2324, 0.1337, 0.2621], ["Ga", 0.3291, 0.64, 0.3984], ["O", 0.8247, 0.0372, 0.8477], ["O", 0.2009, 0.794, 0.1095], ["O", 0.6562, 0.556, 0.578], ["O", 0.265, 0.505, 0.701], ["O", 0.3693, 0.7821, 0.323], ["Al", 0.1764, 0.4335, 0.4393], ["Ga", 0.031, 0.9181, 0.4418], ["O", 0.9546, 0.834, 0.1659], ["O", 0.9838, 0.3904, 0.0031], ["Ga", 0.5679, 0.5979, 0.3385], ["Al", 0.6249, 0.9735, 0.2397], ["Al", 0.8832, 0.9685, 0.2159], ["Ga", 0.7515, 0.945, 0.476], ["Al", 0.6155, 0.0875, 0.7406], ["Al", 0.4717, 0.8448, 0.4063], ["Ga", 0.0548, 0.5207, 0.9478], ["O", 0.7608, 0.9653, 0.3089], ["O", 0.3658, 0.6948, 0.5741], ["O", 0.2976, 0.3486, 0.4084], ["O", 0.0967, 0.4072, 0.5695], ["O", 0.9891, 0.1405, 0.6745], ["O", 0.0106, 0.5699, 0.1725], ["Al", 0.2407, 0.631, 0.6234], ["O", 0.7933, 0.6607, 0.0958], ["O", 0.6503, 0.0749, 0.5037], ["Al", 0.9776, 0.1258, 0.5147], ["Al", 0.429, 0.8004, 0.6684], ["O", 0.6144, 0.8455, 0.1683], ["O", 0.8023, 0.2601, 0.9468], ["O", 0.4241, 0.4697, 0.9211], ["O", 0.6738, 0.4312, 0.0186], ["Al", 0.8308, 0.4029, 0.0007], ["Al", 0.0534, 0.2606, 0.0392], ["O", 0.4406, 0.2321, 0.2988], ["Al", 0.6744, 0.4587, 0.1808], ["Al", 0.1652, 0.387, 0.7143], ["O", 0.7646, 0.7991, 0.5186], ["O", 0.3755, 0.9943, 0.0208], ["O", 0.2642, 0.3458, 0.8424], ["O", 0.9868, 0.6718, 0.9613], ["Ga", 0.5743, 0.7219, 0.0913], ["O", 0.5898, 0.1509, 0.8857], ["Ga", 0.0847, 0.8799, 0.0825], ["O", 0.1881, 0.4994, 0.0206], ["Al", 0.5193, 0.2248, 0.1699], ["Al", 0.3642, 0.4349, 0.7864], ["O", 0.8541, 0.0554, 0.1031], ["Ga", 0.7225, 0.2083, 0.5433], ["Ga", 0.1792, 0.5148, 0.1855], ["O", 0.5233, 0.9749, 0.36], ["O", 0.488, 0.1123, 0.6672], ["Al", 0.9147, 0.5134, 0.7377], ["O", 0.0256, 0.8987, 0.9323], ["Al", 0.097, 0.0301, 0.9162], ["Al", 0.3166, 0.745, 0.1749], ["O", 0.7818, 0.7839, 0.8618], ["Al", 0.4984, 0.0439, 0.5144], ["O", 0.5919, 0.0899, 0.1445], ["Al", 0.01, 0.7474, 0.6198], ["O", 0.8871, 0.0015, 0.5302], ["O", 0.4409, 0.5214, 0.3748], ["O", 0.1458, 0.0265, 0.0662], ["O", 0.8595, 0.433, 0.6192], ["Ga", 0.6819, 0.2758, 0.8528], ["O", 0.1381, 0.7191, 0.6788], ["O", 0.5737, 0.7595, 0.7048], ["Ga", 0.2964, 0.3674, 0.0102], ["O", 0.3732, 0.1322, 0.4916], ["O", 0.4212, 0.7572, 0.0615], ["O", 0.6951, 0.5108, 0.3362], ["O", 0.6106, 0.6537, 0.9382], ["Ga", 0.9567, 0.4291, 0.2403], ["O", 0.8628, 0.2234, 0.4908], ["O", 0.0178, 0.7738, 0.4674], ["O", 0.4514, 0.9034, 0.5538], ["Al", 0.3171, 0.2007, 0.3696], ["O", 0.6274, 0.4152, 0.7949], ["O", 0.1099, 0.4305, 0.302], ["Al", 0.8632, 0.1178, 0.9683], ["O", 0.5652, 0.7288, 0.4292], ["O", 0.1884, 0.0372, 0.7994], ["O", 0.9253, 0.6583, 0.7086], ["O", 0.3231, 0.4099, 0.1685], ["Ga", 0.7609, 0.4647, 0.4749], ["O", 0.9978, 0.0163, 0.3118], ["Ga", 0.7689, 0.6474, 0.939], ["Ga", 0.5883, 0.424, 0.6378], ["O", 0.3681, 0.8198, 0.8061], ["O", 0.6548, 0.3454, 0.5099], ["O", 0.8212, 0.4157, 0.1596], ["O", 0.4197, 0.2038, 0.056]]}, "run_times": ["r²SCAN and HSE06 on the channel's crystal in our DFT code (8 atoms): 46 s on 16 vCPUs (Intel Xeon).", "melt, quench and vibrations of the glass with PET-MAD, 6 runs (125 atoms): 2,563 to 3,198 s each on 4 vCPUs (AMD EPYC).", "r²SCAN relaxation of the glass in our DFT code, 6 runs (125 atoms): 83 to 258 s each on 16 vCPUs (AMD EPYC).", "levels of the glass in our DFT code, once with HSE06 and twice with dielectric-dependent PBE0, 6 runs (125 atoms): 264 to 330 s each on 16 vCPUs (AMD EPYC).", "melt and quench of the insulator on the channel with PET-MAD, 10 runs (255 atoms): 643 to 1,716 s each on 16 vCPUs (AMD EPYC, Intel Xeon).", "r²SCAN relaxation of the stack in our DFT code, 10 runs (255 atoms): 198 to 668 s each on 16 vCPUs (AMD EPYC, Intel Xeon)."]}